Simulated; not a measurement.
{"formula": "NaTlNiF6", "space_group": "P-31c", "property": "band gap", "method": {"name": "HSE06, without phonons or spin–orbit coupling, but for the values that name the coupling", "program": "dft", "known_error": "In our tests on 44 magnetic insulators of 3d metals, HSE06 missed the measured gap, mostly an edge of absorption, by 0.7 eV on average, and was usually too wide."}, "notes": ["The least direct gap is taken within one spin.", "Excitations within a partly filled d shell can absorb light far below this gap.", "That is with the moments along c, and is only an estimate, since a magnet's band edges may be other states in the two methods.", "The remaining notes are on the crystal's structure and ground state.", "r²SCAN+U can choose the wrong magnetic order, or give one to a crystal that really has none."], "caution": "The crystal's structure or ground state is in some doubt; see the notes after the results.", "values": {"band_gap_eV": 3.75, "gap_type": "between opposite spins", "valence_top_at": "M", "conduction_bottom_at": "Γ", "least_direct_gap_eV": 3.87, "least_direct_gap_at": "Γ", "band_gap_with_spin_orbit_eV": 3.75, "sizes_of_the_largest_moments_within_atomic_spheres_μB": {"Ni": 1.76}}, "structure": {"cell": {"a": 5.538, "c": 9.329}, "sites": [["Na", "2b", 0, 0, 0], ["Tl", "2c", "1/3", "2/3", 0.25], ["Ni", "2d", "2/3", "1/3", 0.25], ["F", "12i", 0.0237, 0.3647, 0.6342]], "relaxed_in": "r²SCAN+U (U = 2.4 eV on Ni)", "starting_structure": "a calculated one from the Alexandria database"}, "ground_state": {"method": "r²SCAN+U", "program": "dft", "energy_above_hull_meV_per_atom": 32, "band_gap_eV": 2.85, "band_gap_with_spin_orbit_eV": 2.85, "magnetic_order": "ferromagnetic", "kind_of_order_is_decided_in_this_method": false}, "notes_on_the_results": {"notes": ["The valence top is in the minority spin, and the conduction bottom in the other.", "Spin–orbit coupling doesn't change the gap in r²SCAN+U on this structure, and so is taken not to change HSE06's.", "The remaining notes are on the crystal's structure and ground state.", "The magnetic order is undecided, since the lowest states are too close to rank with confidence."]}, "run_times": {"this_property": ["HSE06 single point with band energies (18 atoms, 48 k-points, bands at 2 k-points, spin-polarised): 47 s on 16 vCPUs (AMD EPYC)."]}}